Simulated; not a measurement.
{"series": "A free film of rock salt (Fm-3m) MgO with (110) faces, at its crystal's own lattice, bare", "what_changes": "the thickness", "about": "These values are gathered from the members' own records, and the series may have further members that aren't given here. A pair of members is compared in the methods that have both. The methods disagree on it if two put it in opposite orders, each by more than any stated margin, and it's otherwise too close to tell if one is within that margin. Signs are counted likewise. A percentage is null where the mean size is within the margin. Agreement between methods doesn't show that they're right.", "quantities": [{"quantity": "the mean surface energy of its two faces, in J/m²", "methods_and_checks": ["Single points, in VASP unless another code is named, on r²SCAN+rVV10 structures that the learned potential PET-MAD searched, at 0 K with static nuclei. One-shot HSE06 is HSE06's energy and levels on r²SCAN+rVV10's orbitals, without self-consistency. r²SCAN+rVV10's bare surface energies, as means over Wulff shapes, against 17 measured on oxides, nearly all by calorimetry on powders: 28% off on average (our mark is 25%), and 7 are too large in size; the changes between them are 79% off (mark 50%), and 37 of 49 go the right way. This missed our marks. The measurements disagree too: monoclinic ZrO2 has 3.45 J/m² by its heat of solution (Radha et al., 2009), and 1.93 by that of adsorbing water (Drazin and Castro, 2015). r²SCAN+rVV10's shifts of the outer atoms, against 18 from diffraction on TiO2, Al2O3, MgO and ZnO: 64% off on average (our mark is 40%), and 12 are too large in size; 16 of 18 have the right sign. This missed our marks. A search with twice the effort, from another seed, found a lower form, by over 0.02 J/m², in 0 of 40 bare films that keep their phase. The largest gain was 0.00 J/m², or 0% of their mean surface energy. The records give the forms so found, but a film with no such start may have missed as much."], "members": [{"member": "3 layers", "r²SCAN+rVV10": 2.81, "r²SCAN": 2.646, "PBEsol": 2.481, "LDA": 2.674, "one-shot HSE06": 2.544, "HSE06": 2.537}, {"member": "5 layers", "r²SCAN+rVV10": 2.717, "r²SCAN": 2.539, "PBEsol": 2.383, "LDA": 2.568, "one-shot HSE06": 2.431, "HSE06": 2.425}, {"member": "7 layers", "r²SCAN+rVV10": 2.706, "r²SCAN": 2.523, "PBEsol": 2.37, "LDA": 2.551, "one-shot HSE06": 2.415, "HSE06": 2.408}, {"member": "9 layers", "r²SCAN+rVV10": 2.705, "r²SCAN": 2.52, "PBEsol": 2.366, "LDA": 2.55, "one-shot HSE06": 2.411, "HSE06": 2.405}, {"member": "10 layers", "r²SCAN+rVV10": 2.704, "r²SCAN": 2.518, "PBEsol": 2.365, "LDA": 2.55, "one-shot HSE06": 2.41, "PBEsol in Quantum ESPRESSO": 2.343}, {"member": "12 layers", "r²SCAN+rVV10": 2.705, "r²SCAN": 2.52, "PBEsol": 2.366, "LDA": 2.549, "one-shot HSE06": 2.411}, {"member": "16 layers", "r²SCAN+rVV10": 2.704, "r²SCAN": 2.518, "PBEsol": 2.365, "LDA": 2.549, "one-shot HSE06": 2.41}], "agreement": {"margin": 0.02, "all methods": {"on_each_member's_sign": {"agree": 7, "disagree": 0}, "on_each_pair's_order": {"agree": 6, "disagree": 0, "too_close_to_tell": 15}}, "r²SCAN against r²SCAN+rVV10": {"on_each_member's_sign": {"agree": 7, "disagree": 0}, "on_each_pair's_order": {"agree": 6, "disagree": 0, "too_close_to_tell": 15}, "mean_difference": -0.181, "mean_absolute_difference_as_percent_of_the_mean_size": 6.7, "mean_absolute_difference_in_changes_between_members_as_percent_of_their_mean_size": 24.3}, "PBEsol against r²SCAN+rVV10": {"on_each_member's_sign": {"agree": 7, "disagree": 0}, "on_each_pair's_order": {"agree": 6, "disagree": 0, "too_close_to_tell": 15}, "mean_difference": -0.336, "mean_absolute_difference_as_percent_of_the_mean_size": 12.4, "mean_absolute_difference_in_changes_between_members_as_percent_of_their_mean_size": 12.5}, "LDA against r²SCAN+rVV10": {"on_each_member's_sign": {"agree": 7, "disagree": 0}, "on_each_pair's_order": {"agree": 6, "disagree": 0, "too_close_to_tell": 15}, "mean_difference": -0.151, "mean_absolute_difference_as_percent_of_the_mean_size": 5.6, "mean_absolute_difference_in_changes_between_members_as_percent_of_their_mean_size": 21.2}, "one-shot HSE06 against r²SCAN+rVV10": {"on_each_member's_sign": {"agree": 7, "disagree": 0}, "on_each_pair's_order": {"agree": 6, "disagree": 0, "too_close_to_tell": 15}, "mean_difference": -0.288, "mean_absolute_difference_as_percent_of_the_mean_size": 10.6, "mean_absolute_difference_in_changes_between_members_as_percent_of_their_mean_size": 29.9}, "HSE06 against r²SCAN+rVV10": {"on_each_member's_sign": {"agree": 4, "disagree": 0}, "on_each_pair's_order": {"agree": 3, "disagree": 0, "too_close_to_tell": 3}, "mean_difference": -0.291, "mean_absolute_difference_as_percent_of_the_mean_size": 10.6, "mean_absolute_difference_in_changes_between_members_as_percent_of_their_mean_size": 26.7}}}, {"quantity": "the film's energy over the compound's usual crystal, in meV per cation", "methods_and_checks": ["Single points, in VASP unless another code is named, on r²SCAN+rVV10 structures that the learned potential PET-MAD searched, at 0 K with static nuclei. One-shot HSE06 is HSE06's energy and levels on r²SCAN+rVV10's orbitals, without self-consistency. r²SCAN+rVV10's bare surface energies, as means over Wulff shapes, against 17 measured on oxides, nearly all by calorimetry on powders: 28% off on average (our mark is 25%), and 7 are too large in size; the changes between them are 79% off (mark 50%), and 37 of 49 go the right way. This missed our marks. The measurements disagree too: monoclinic ZrO2 has 3.45 J/m² by its heat of solution (Radha et al., 2009), and 1.93 by that of adsorbing water (Drazin and Castro, 2015). r²SCAN+rVV10's shifts of the outer atoms, against 18 from diffraction on TiO2, Al2O3, MgO and ZnO: 64% off on average (our mark is 40%), and 12 are too large in size; 16 of 18 have the right sign. This missed our marks. A search with twice the effort, from another seed, found a lower form, by over 0.02 J/m², in 0 of 40 bare films that keep their phase. The largest gain was 0.00 J/m², or 0% of their mean surface energy. The records give the forms so found, but a film with no such start may have missed as much."], "members": [{"member": "3 layers", "r²SCAN+rVV10": 1449.3, "r²SCAN": 1364.8, "PBEsol": 1279.6, "LDA": 1379.2, "one-shot HSE06": 1311.9, "HSE06": 1308.5}, {"member": "5 layers", "r²SCAN+rVV10": 840.8, "r²SCAN": 785.6, "PBEsol": 737.6, "LDA": 794.8, "one-shot HSE06": 752.4, "HSE06": 750.3}, {"member": "7 layers", "r²SCAN+rVV10": 598.1, "r²SCAN": 557.8, "PBEsol": 523.9, "LDA": 563.9, "one-shot HSE06": 533.8, "HSE06": 532.3}, {"member": "9 layers", "r²SCAN+rVV10": 465.1, "r²SCAN": 433.3, "PBEsol": 406.8, "LDA": 438.4, "one-shot HSE06": 414.6, "HSE06": 413.4}, {"member": "10 layers", "r²SCAN+rVV10": 418.4, "r²SCAN": 389.7, "PBEsol": 365.9, "LDA": 394.6, "one-shot HSE06": 372.9}, {"member": "12 layers", "r²SCAN+rVV10": 348.8, "r²SCAN": 324.9, "PBEsol": 305.1, "LDA": 328.6, "one-shot HSE06": 310.8}, {"member": "16 layers", "r²SCAN+rVV10": 261.5, "r²SCAN": 243.5, "PBEsol": 228.7, "LDA": 246.5, "one-shot HSE06": 233.0}], "agreement": {"margin": 3.0, "all methods": {"on_each_member's_sign": {"agree": 7, "disagree": 0}, "on_each_pair's_order": {"agree": 21, "disagree": 0}}, "r²SCAN against r²SCAN+rVV10": {"on_each_member's_sign": {"agree": 7, "disagree": 0}, "on_each_pair's_order": {"agree": 21, "disagree": 0}, "mean_difference": -40.3, "mean_absolute_difference_as_percent_of_the_mean_size": 6.4, "mean_absolute_difference_in_changes_between_members_as_percent_of_their_mean_size": 5.8}, "PBEsol against r²SCAN+rVV10": {"on_each_member's_sign": {"agree": 7, "disagree": 0}, "on_each_pair's_order": {"agree": 21, "disagree": 0}, "mean_difference": -76.3, "mean_absolute_difference_as_percent_of_the_mean_size": 12.2, "mean_absolute_difference_in_changes_between_members_as_percent_of_their_mean_size": 11.7}, "LDA against r²SCAN+rVV10": {"on_each_member's_sign": {"agree": 7, "disagree": 0}, "on_each_pair's_order": {"agree": 21, "disagree": 0}, "mean_difference": -33.7, "mean_absolute_difference_as_percent_of_the_mean_size": 5.4, "mean_absolute_difference_in_changes_between_members_as_percent_of_their_mean_size": 4.8}, "one-shot HSE06 against r²SCAN+rVV10": {"on_each_member's_sign": {"agree": 7, "disagree": 0}, "on_each_pair's_order": {"agree": 21, "disagree": 0}, "mean_difference": -64.7, "mean_absolute_difference_as_percent_of_the_mean_size": 10.3, "mean_absolute_difference_in_changes_between_members_as_percent_of_their_mean_size": 9.4}, "HSE06 against r²SCAN+rVV10": {"on_each_member's_sign": {"agree": 4, "disagree": 0}, "on_each_pair's_order": {"agree": 6, "disagree": 0}, "mean_difference": -87.2, "mean_absolute_difference_as_percent_of_the_mean_size": 10.4, "mean_absolute_difference_in_changes_between_members_as_percent_of_their_mean_size": 9.1}}}, {"quantity": "the film's gap, in eV", "methods_and_checks": ["Single points, in VASP unless another code is named, on r²SCAN+rVV10 structures that the learned potential PET-MAD searched, at 0 K with static nuclei. One-shot HSE06 is HSE06's energy and levels on r²SCAN+rVV10's orbitals, without self-consistency. The crystals' ionisation energies in HSE06, one-shot or self-consistent, against 9 from photoemission on oxides and GaN: 7% off on average (our mark is 10%), and 3 are too large in size; the changes between them are 71% off (mark 50%), and 24 of 27 go the right way. This missed our marks. A search with twice the effort, from another seed, found a lower form, by over 0.02 J/m², in 0 of 40 bare films that keep their phase. The largest gain was 0.00 J/m², or 0% of their mean surface energy. The records give the forms so found, but a film with no such start may have missed as much. One-shot gaps are wider than self-consistent ones by 10% in TiO2, 32% in CeO2, and within 5% of them in our other compounds that had both."], "members": [{"member": "3 layers", "r²SCAN+rVV10": 1.83, "one-shot HSE06": 2.72, "HSE06": 2.68}, {"member": "5 layers", "r²SCAN+rVV10": 2.45, "one-shot HSE06": 3.37, "HSE06": 3.33}, {"member": "7 layers", "r²SCAN+rVV10": 2.61, "one-shot HSE06": 3.54, "HSE06": 3.49}, {"member": "9 layers", "r²SCAN+rVV10": 2.65, "one-shot HSE06": 3.58, "HSE06": 3.53}, {"member": "10 layers", "r²SCAN+rVV10": 2.66, "one-shot HSE06": 3.59}, {"member": "12 layers", "r²SCAN+rVV10": 2.67, "one-shot HSE06": 3.6}, {"member": "16 layers", "r²SCAN+rVV10": 2.67, "one-shot HSE06": 3.6}], "agreement": {"margin": 0.05, "all methods": {"on_each_member's_sign": {"agree": 7, "disagree": 0}, "on_each_pair's_order": {"agree": 13, "disagree": 0, "too_close_to_tell": 8}}, "one-shot HSE06 against r²SCAN+rVV10": {"on_each_member's_sign": {"agree": 7, "disagree": 0}, "on_each_pair's_order": {"agree": 13, "disagree": 0, "too_close_to_tell": 8}, "mean_difference": 0.923, "mean_absolute_difference_as_percent_of_the_mean_size": 36.8, "mean_absolute_difference_in_changes_between_members_as_percent_of_their_mean_size": 4.7}, "HSE06 against r²SCAN+rVV10": {"on_each_member's_sign": {"agree": 4, "disagree": 0}, "on_each_pair's_order": {"agree": 5, "disagree": 0, "too_close_to_tell": 1}, "mean_difference": 0.873, "mean_absolute_difference_as_percent_of_the_mean_size": 36.6, "mean_absolute_difference_in_changes_between_members_as_percent_of_their_mean_size": 3.4}}}, {"quantity": "the crystal's ionisation energy through the film's faces, as their mean, in eV", "methods_and_checks": ["Single points, in VASP unless another code is named, on r²SCAN+rVV10 structures that the learned potential PET-MAD searched, at 0 K with static nuclei. One-shot HSE06 is HSE06's energy and levels on r²SCAN+rVV10's orbitals, without self-consistency. The crystals' ionisation energies in HSE06, one-shot or self-consistent, against 9 from photoemission on oxides and GaN: 7% off on average (our mark is 10%), and 3 are too large in size; the changes between them are 71% off (mark 50%), and 24 of 27 go the right way. This missed our marks. A search with twice the effort, from another seed, found a lower form, by over 0.02 J/m², in 0 of 40 bare films that keep their phase. The largest gain was 0.00 J/m², or 0% of their mean surface energy. The records give the forms so found, but a film with no such start may have missed as much. One-shot gaps are wider than self-consistent ones by 10% in TiO2, 32% in CeO2, and within 5% of them in our other compounds that had both."], "members": [{"member": "3 layers", "r²SCAN+rVV10": 4.91, "one-shot HSE06": 5.7, "HSE06": 5.45}, {"member": "5 layers", "r²SCAN+rVV10": 6.14, "one-shot HSE06": 6.92, "HSE06": 6.71}, {"member": "7 layers", "r²SCAN+rVV10": 5.9, "one-shot HSE06": 6.68, "HSE06": 6.46}, {"member": "9 layers", "r²SCAN+rVV10": 5.8, "one-shot HSE06": 6.58, "HSE06": 6.36}, {"member": "10 layers", "r²SCAN+rVV10": 5.81, "one-shot HSE06": 6.59}, {"member": "12 layers", "r²SCAN+rVV10": 5.84, "one-shot HSE06": 6.62}, {"member": "16 layers", "r²SCAN+rVV10": 5.83, "one-shot HSE06": 6.61}], "agreement": {"margin": 0.05, "all methods": {"on_each_member's_sign": {"agree": 7, "disagree": 0}, "on_each_pair's_order": {"agree": 15, "disagree": 0, "too_close_to_tell": 6}}, "one-shot HSE06 against r²SCAN+rVV10": {"on_each_member's_sign": {"agree": 7, "disagree": 0}, "on_each_pair's_order": {"agree": 15, "disagree": 0, "too_close_to_tell": 6}, "mean_difference": 0.781, "mean_absolute_difference_as_percent_of_the_mean_size": 13.6, "mean_absolute_difference_in_changes_between_members_as_percent_of_their_mean_size": 0.8}, "HSE06 against r²SCAN+rVV10": {"on_each_member's_sign": {"agree": 4, "disagree": 0}, "on_each_pair's_order": {"agree": 6, "disagree": 0}, "mean_difference": 0.558, "mean_absolute_difference_as_percent_of_the_mean_size": 9.8, "mean_absolute_difference_in_changes_between_members_as_percent_of_their_mean_size": 2.4}}}, {"quantity": "the mean surface stress, in N/m", "methods_and_checks": ["Single points, in VASP unless another code is named, on r²SCAN+rVV10 structures that the learned potential PET-MAD searched, at 0 K with static nuclei. One-shot HSE06 is HSE06's energy and levels on r²SCAN+rVV10's orbitals, without self-consistency. It hasn't been checked against measurements. A search with twice the effort, from another seed, found a lower form, by over 0.02 J/m², in 0 of 40 bare films that keep their phase. The largest gain was 0.00 J/m², or 0% of their mean surface energy. The records give the forms so found, but a film with no such start may have missed as much."], "members": [{"member": "3 layers", "r²SCAN+rVV10": 1.85}, {"member": "5 layers", "r²SCAN+rVV10": 1.25}, {"member": "7 layers", "r²SCAN+rVV10": 1.08}, {"member": "9 layers", "r²SCAN+rVV10": 1.1}, {"member": "10 layers", "r²SCAN+rVV10": 1.12}, {"member": "12 layers", "r²SCAN+rVV10": 1.08}, {"member": "16 layers", "r²SCAN+rVV10": 1.1}]}]}